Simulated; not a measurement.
{"material": "amorphous SiO₂/largely crystalline HfO₂ with an oxide layer of 75% Sr and 25% B", "family": "dipole layers between amorphous silica and largely crystalline hafnia", "design": {"dopant": "B", "codopant": "Sr", "share": 75}, "added_cations_1e14_per_cm2": {"B": 1.81, "Sr": 5.44}, "method": "Learned potentials made this structure. NEP89 quenched the two films, and PET-MAD relaxed them, and then, with every mass set to 25 u, melted the middle of the stack at 5000 K, held it at 3200 K for 4.5 ps, cooled it to 1400 K in 9 ps and then to 100 K, and relaxed it. r²SCAN at 500 eV (PAW, Γ point, dipole correction) then relaxed it for up to 12 steps, towards 0.12 eV/Å. Atoms tagged 0 stayed where the potentials put them, and those tagged 2 moved as one body. The undoped stacks' and crystalline oxides' values were calculated beforehand in the DFT code, with the same PAW files. A threshold shift is the vacuum step of a blank, which is the same stack with a layer of HfO₂, less this stack's.", "check_against_measurements": "This method missed its check: for six elements, differences between mean shifts were 0.32 V off, where 0.25 was allowed and predicting no change gives 0.44. That supports a large change's direction, and not its size. The other quantities are unchecked. No measured shift was compared for B. Measured with Sr alone, in other stacks: the most negative of five caps of unknown dose (Kirsch et al., Applied Physics Letters, 2008), whose shifts were 0.25 to 0.6 V in size (Sivasubramani et al., VLSI Symposium 2007).", "limits": "There is no silicon channel, gate metal or fixed charge, and the layer was put at the interface by hand. The potentials have no explicit long-range electrostatics. PET-MAD's energies favour large dipoles more than r²SCAN's do, so it probably exaggerates differences between layers. The slab's free faces can set its gap. The melt's height is fixed by an assumed volume for each oxide, which the added thickness mostly repeats.", "note": "This is one small glass. Its step scatters from glass to glass by 0.6 to 1.2 V, depending on the layer, so only the mean of many is a prediction. A state's shares are as the DFT code divides it among the atoms, and another division would give other shares.", "zero_of_the_shifts": "The blank only adds HfO₂ to HfO₂, which should shift nothing, yet its vacuum step lies 0.26 ± 0.05 V from that of the stack with no layer, for an unknown cause. So the zero of these shifts is unsure by about that much, and those from the blank were mostly more negative than the measured ones.", "threshold_shift_of_all_cells_V": {"mean": -0.932, "standard_error": 0.089, "cells": 127, "mean_from_the_stack_with_no_layer": -0.661}, "r2SCAN": {"vacuum_step_hafnia_less_silica_eV": -1.04, "slab_gap_eV": 3.886, "highest_filled_state_shares": {"Si": 0.04, "O": 0.94, "Hf": 0.0, "Sr": 0.03, "B": 0.0}, "lowest_empty_state_shares": {"Si": 0.01, "O": 0.46, "Hf": 0.49, "Sr": 0.03, "B": 0.01}, "threshold_shift_V": -0.433, "largest_force_left_eV_per_angstrom": 0.104, "dopants": {"B": {"effective_coordination_number": 2.97, "oxygen_bond_angstrom": 1.375, "share_of_its_oxygens_on_Si": 0.5, "share_of_its_oxygens_on_Hf": 0.5}, "Sr": {"effective_coordination_number": 5.38, "oxygen_bond_angstrom": 2.541, "share_of_its_oxygens_on_Si": 0.4, "share_of_its_oxygens_on_Hf": 0.72}}, "Si_O_Si_bridges": 41, "oxygens_on_one_Si": 14, "O_O_bonds": 0}, "structure_from_the_learned_potentials": {"cell_angstrom": [10.5, 10.5, 29.0], "elements": "Si Si O O O O O Si O O Si O O O Si O O O Si O O Si Si O O O O Si O O O O Si O Si O Si O Si O O O O O Si O Si Si Si O O Si Si O O O O O O Si O O O O O Si O Si Si O Si O O O O Hf O Hf Hf Hf O O O O O O Hf Hf Hf O O O Hf Hf Hf O O O O O Hf O O O O Hf Hf O O Hf O Hf O O O Hf Hf O O O Hf Hf O O Hf O Hf Hf O Hf O Hf O O O O O O O O O O O O Sr O O B Sr O O B Sr O Sr Sr O O Sr O O", "tags": "00011101010000001100100100011011000111101101111110000000010110110001011022212212211211211212211211212222111122221212121212111122212211111111222211111111111111111", "positions_angstrom": [[7.484, 8.54, 6.275], [7.099, 0.85, 6.264], [1.597, 6.34, 5.933], [6.053, 1.686, 11.873], [2.571, 7.463, 12.618], [9.492, 8.227, 11.211], [4.735, 9.194, 8.942], [8.914, 8.471, 17.054], [6.748, 2.186, 5.397], [8.152, 0.031, 11.636], [2.865, 2.581, 6.4], [6.34, 3.605, 7.508], [8.898, 7.745, 6.322], [1.711, 3.65, 5.963], [1.023, 4.974, 6.574], [5.766, 0.5, 7.163], [9.669, 3.184, 11.564], [4.194, 6.463, 10.878], [5.43, 6.338, 6.039], [4.28, 2.982, 5.76], [4.789, 4.012, 11.89], [6.027, 9.98, 8.414], [9.657, 0.68, 8.094], [10.321, 4.186, 13.847], [5.428, 6.012, 7.654], [2.886, 7.628, 7.89], [1.308, 4.886, 8.176], [2.744, 7.168, 11.026], [1.507, 6.313, 10.417], [9.919, 5.189, 6.383], [6.593, 0.301, 9.663], [7.779, 4.674, 13.014], [6.574, 5.019, 8.291], [10.076, 2.051, 8.888], [5.82, 3.424, 5.967], [1.475, 3.02, 10.265], [6.554, 0.208, 11.307], [3.723, 1.937, 13.257], [7.091, 6.166, 13.199], [6.456, 7.503, 5.609], [3.774, 1.953, 10.569], [9.928, 4.701, 9.675], [7.07, 8.876, 7.823], [7.773, 6.996, 14.442], [4.773, 4.974, 10.584], [6.248, 4.947, 9.874], [9.364, 4.492, 12.621], [4.589, 2.381, 11.956], [9.504, 9.904, 10.993], [3.097, 2.569, 8.0], [2.08, 8.963, 5.804], [1.762, 10.338, 6.634], [2.645, 7.499, 6.285], [8.332, 1.097, 7.284], [2.472, 10.2, 8.078], [7.482, 9.965, 5.463], [10.321, 6.966, 8.333], [2.654, 8.632, 10.319], [4.007, 6.961, 5.596], [0.537, 5.81, 9.241], [1.778, 10.137, 14.793], [2.395, 1.121, 5.879], [9.571, 10.127, 9.354], [3.668, 4.379, 9.582], [0.201, 0.15, 6.963], [9.241, 6.435, 7.212], [7.943, 5.784, 7.903], [10.362, 3.166, 10.052], [3.154, 8.936, 8.812], [0.212, 10.375, 11.948], [2.954, 2.936, 9.56], [5.884, 4.93, 5.311], [5.56, 4.097, 21.672], [5.562, 7.598, 21.666], [8.087, 0.604, 21.867], [6.292, 7.572, 15.716], [8.084, 7.602, 21.864], [4.303, 0.597, 23.25], [3.202, 0.525, 19.463], [9.553, 4.1, 23.262], [2.833, 7.594, 21.857], [2.21, 4.056, 17.903], [7.372, 5.913, 19.937], [0.312, 0.61, 21.668], [1.264, 7.074, 18.297], [1.22, 2.638, 15.907], [4.304, 4.095, 23.255], [6.027, 2.3, 18.692], [8.666, 7.516, 19.651], [5.593, 2.349, 23.63], [7.511, 9.133, 16.523], [0.309, 4.098, 21.679], [9.553, 7.601, 23.251], [3.622, 6.644, 14.211], [1.094, 2.406, 17.838], [3.154, 2.343, 23.684], [4.667, 8.314, 14.93], [9.837, 2.854, 18.663], [0.345, 9.352, 23.613], [4.494, 9.363, 19.73], [1.721, 9.348, 22.145], [0.311, 7.596, 21.668], [2.837, 0.601, 21.859], [3.154, 9.345, 23.671], [1.848, 5.723, 20.069], [6.021, 9.628, 18.403], [5.926, 5.635, 18.149], [2.941, 4.932, 14.692], [8.403, 5.856, 23.683], [9.556, 0.602, 23.253], [5.564, 0.608, 21.67], [1.717, 2.348, 22.158], [5.645, 5.755, 16.197], [5.593, 9.349, 23.617], [4.415, 2.303, 19.949], [6.969, 5.85, 22.155], [8.628, 4.11, 19.626], [8.085, 4.101, 21.876], [10.016, 5.825, 19.458], [3.155, 5.85, 23.681], [3.144, 7.808, 19.299], [6.972, 9.352, 22.154], [1.949, 2.323, 19.905], [7.53, 6.988, 11.827], [1.662, 9.057, 16.401], [7.456, 2.496, 20.146], [4.302, 7.595, 23.245], [1.717, 5.845, 22.158], [8.406, 9.351, 23.682], [3.356, 4.05, 19.535], [0.344, 5.852, 23.629], [6.969, 2.352, 22.16], [4.275, 5.96, 19.322], [9.519, 9.014, 18.492], [4.702, 0.762, 17.971], [7.33, 9.087, 19.95], [3.222, 8.654, 17.556], [1.99, 9.355, 20.062], [1.981, 7.413, 15.266], [4.813, 3.836, 17.977], [8.405, 2.35, 23.689], [5.593, 5.849, 23.622], [0.345, 2.347, 23.632], [2.834, 4.097, 21.873], [9.194, 0.604, 19.638], [5.509, 6.197, 13.474], [7.311, 4.037, 18.151], [0.849, 6.192, 19.226], [3.769, 9.903, 13.194], [9.72, 6.042, 12.03], [5.806, 7.701, 17.815], [8.866, 7.074, 11.618], [0.847, 5.209, 15.825], [8.394, 7.003, 17.631], [0.92, 1.886, 13.537], [3.798, 3.097, 15.687], [10.136, 8.565, 16.013], [1.798, 0.525, 17.894], [0.283, 8.41, 13.512], [5.629, 9.606, 11.931], [7.208, 0.754, 18.219]]}, "structure_after_r2SCAN": {"cell_angstrom": [10.5, 10.5, 29.0], "elements": "Si Si O O O O O Si O O Si O O O Si O O O Si O O Si Si O O O O Si O O O O Si O Si O Si O Si O O O O O Si O Si Si Si O O Si Si O O O O O O Si O O O O O Si O Si Si O Si O O O O Hf O Hf Hf Hf O O O O O O Hf Hf Hf O O O Hf Hf Hf O O O O O Hf O O O O Hf Hf O O Hf O Hf O O O Hf Hf O O O Hf Hf O O Hf O Hf Hf O Hf O Hf O O O O O O O O O O O O Sr O O B Sr O O B Sr O Sr Sr O O Sr O O", "tags": "00011101010000001100100100011011000111101101111110000000010110110001011022212212211211211212211211212222111122221212121212111122212211111111222211111111111111111", "positions_angstrom": [[7.484, 8.54, 6.275], [7.099, 0.85, 6.264], [1.597, 6.34, 5.933], [6.13, 1.674, 11.828], [2.601, 7.412, 12.579], [9.467, 8.135, 11.136], [4.735, 9.194, 8.942], [8.918, 8.005, 16.872], [6.748, 2.186, 5.397], [8.173, -0.046, 11.62], [2.865, 2.581, 6.4], [6.34, 3.605, 7.508], [8.898, 7.745, 6.322], [1.711, 3.65, 5.963], [1.023, 4.974, 6.574], [5.766, 0.5, 7.163], [9.701, 3.103, 11.517], [4.226, 6.435, 10.862], [5.43, 6.338, 6.039], [4.28, 2.982, 5.76], [4.798, 3.958, 11.868], [6.027, 9.98, 8.414], [9.657, 0.68, 8.094], [10.288, 4.054, 13.807], [5.428, 6.012, 7.654], [2.886, 7.628, 7.89], [1.308, 4.886, 8.176], [2.774, 7.144, 10.992], [1.526, 6.288, 10.408], [9.919, 5.189, 6.383], [6.617, 0.304, 9.642], [7.757, 4.496, 12.842], [6.574, 5.019, 8.291], [10.076, 2.051, 8.888], [5.82, 3.424, 5.967], [1.502, 2.997, 10.257], [6.589, 0.18, 11.28], [3.808, 1.818, 13.208], [7.121, 5.992, 13.085], [6.456, 7.503, 5.609], [3.818, 1.92, 10.527], [9.945, 4.69, 9.679], [7.07, 8.876, 7.823], [7.864, 6.711, 14.349], [4.788, 4.938, 10.574], [6.26, 4.918, 9.869], [9.367, 4.388, 12.57], [4.644, 2.315, 11.912], [9.507, 9.82, 10.951], [3.097, 2.569, 8.0], [2.08, 8.963, 5.804], [1.762, 10.338, 6.634], [2.645, 7.499, 6.285], [8.332, 1.097, 7.284], [2.472, 10.2, 8.078], [7.482, 9.965, 5.463], [10.321, 6.966, 8.333], [2.657, 8.61, 10.308], [4.007, 6.961, 5.596], [0.54, 5.809, 9.238], [1.819, 9.844, 14.719], [2.395, 1.121, 5.879], [9.564, 10.1, 9.324], [3.677, 4.367, 9.572], [0.201, 0.15, 6.963], [9.241, 6.435, 7.212], [7.943, 5.784, 7.903], [10.393, 3.154, 10.028], [3.154, 8.936, 8.812], [0.232, 10.263, 11.887], [2.979, 2.919, 9.555], [5.884, 4.93, 5.311], [5.591, 3.534, 21.452], [5.593, 7.035, 21.446], [8.118, 0.041, 21.646], [6.271, 7.063, 15.575], [8.115, 7.039, 21.643], [4.334, 0.034, 23.029], [3.214, -0.031, 19.252], [9.584, 3.537, 23.041], [2.864, 7.031, 21.636], [2.247, 3.593, 17.728], [7.408, 5.376, 19.709], [0.344, 0.047, 21.448], [1.266, 6.494, 18.104], [1.239, 2.291, 15.705], [4.336, 3.532, 23.035], [6.022, 1.745, 18.499], [8.724, 6.979, 19.455], [5.624, 1.786, 23.409], [7.476, 8.635, 16.417], [0.34, 3.535, 21.458], [9.584, 7.038, 23.03], [3.534, 6.449, 14.137], [1.121, 1.957, 17.602], [3.185, 1.78, 23.464], [4.674, 8.003, 14.972], [9.852, 2.351, 18.41], [0.376, 8.789, 23.392], [4.511, 8.818, 19.565], [1.752, 8.785, 21.925], [0.342, 7.033, 21.448], [2.868, 0.038, 21.639], [3.185, 8.782, 23.45], [1.866, 5.149, 19.872], [6.034, 9.082, 18.224], [5.928, 5.098, 17.992], [2.87, 4.702, 14.47], [8.434, 5.292, 23.463], [9.588, 0.038, 23.033], [5.595, 0.045, 21.45], [1.748, 1.785, 21.938], [5.587, 5.212, 16.034], [5.624, 8.786, 23.397], [4.437, 1.73, 19.769], [7.0, 5.287, 21.935], [8.624, 3.572, 19.388], [8.116, 3.538, 21.655], [10.033, 5.251, 19.267], [3.186, 5.287, 23.461], [3.158, 7.274, 19.118], [7.003, 8.789, 21.933], [1.97, 1.788, 19.678], [7.517, 6.867, 11.737], [1.632, 8.794, 16.323], [7.478, 1.952, 19.923], [4.333, 7.032, 23.025], [1.748, 5.282, 21.937], [8.437, 8.788, 23.461], [3.374, 3.506, 19.369], [0.375, 5.289, 23.409], [7.0, 1.788, 21.94], [4.286, 5.423, 19.162], [9.553, 8.494, 18.324], [4.695, 0.202, 17.781], [7.364, 8.528, 19.745], [3.194, 8.204, 17.426], [1.985, 8.814, 19.847], [1.94, 7.116, 15.169], [4.823, 3.308, 17.835], [8.436, 1.787, 23.469], [5.624, 5.286, 23.401], [0.376, 1.784, 23.412], [2.865, 3.534, 21.652], [9.22, 0.097, 19.417], [5.565, 6.078, 13.473], [7.313, 3.494, 17.922], [0.865, 5.614, 19.035], [3.928, 9.784, 13.372], [9.716, 5.968, 12.029], [5.827, 7.137, 17.668], [8.857, 6.982, 11.564], [0.834, 4.955, 15.786], [8.481, 6.497, 17.402], [0.953, 1.784, 13.352], [3.913, 3.002, 15.51], [10.126, 8.282, 15.845], [1.74, 0.03, 17.684], [0.323, 8.239, 13.405], [5.638, 9.592, 11.887], [7.215, 0.214, 18.034]]}, "run_times": ["melt and quench of 2 cells with the learned potential PET-MAD, 64 runs (161 atoms): 2,542 to 6,473 s each on 4 vCPUs (AMD EPYC, Intel Xeon).", "r²SCAN relaxation, 127 runs (161 atoms): 115 to 875 s each on 16 vCPUs (AMD EPYC, Intel Xeon).", "HSE06 single point, 4 runs (161 atoms): 391 to 465 s each on 16 vCPUs (AMD EPYC)."]}